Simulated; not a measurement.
{"series": "Responses to fields and strains: AlN with 8 Zn on cation sites and 8 X on cation sites, in a cell of 48 formula units, as a film at +1% strain", "what_changes": "the element X", "about": "These values are gathered from the members' own records, and the series may have further members that aren't given here. A pair of members is compared in the methods that have both. The methods disagree on it if two put it in opposite orders, each by more than any stated margin, and it's otherwise too close to tell if one is within that margin. Signs are counted likewise. A percentage is null where the mean size is within the margin. Agreement between methods doesn't show that they're right.", "quantities": [{"quantity": "the wurtzite phase's static permittivity along c", "methods_and_checks": ["DFT, for one domain at 0 K, from structures that the learned potential PET-MAD proposed. Each functional has its own relaxations. Against measurements, the static permittivity of stress-free cells in r²SCAN+rVV10 had errors of −35 to +15% (9 values) in AlN and its alloys."], "members": [{"member": "Ti", "r²SCAN+rVV10": 12.82, "r²SCAN": 12.85, "PBEsol": 13.89, "LDA": 13.6}, {"member": "Zr", "r²SCAN+rVV10": 14.36, "r²SCAN": 14.44, "PBEsol": 15.58, "LDA": 15.21}, {"member": "Hf", "r²SCAN+rVV10": 13.45, "r²SCAN": 13.5, "PBEsol": 14.55, "LDA": 14.22}, {"member": "Si", "r²SCAN+rVV10": 9.84, "r²SCAN": 9.88, "PBEsol": 10.55, "LDA": 10.24}], "agreement": {"margin": 0.05, "all methods": {"on_each_member's_sign": {"agree": 4, "disagree": 0}, "on_each_pair's_order": {"agree": 6, "disagree": 0}}, "r²SCAN against r²SCAN+rVV10": {"on_each_member's_sign": {"agree": 4, "disagree": 0}, "on_each_pair's_order": {"agree": 6, "disagree": 0}, "mean_difference": 0.05, "mean_absolute_difference_as_percent_of_the_mean_size": 0.4, "mean_absolute_difference_in_changes_between_members_as_percent_of_their_mean_size": 1.1}, "PBEsol against r²SCAN+rVV10": {"on_each_member's_sign": {"agree": 4, "disagree": 0}, "on_each_pair's_order": {"agree": 6, "disagree": 0}, "mean_difference": 1.03, "mean_absolute_difference_as_percent_of_the_mean_size": 8.1, "mean_absolute_difference_in_changes_between_members_as_percent_of_their_mean_size": 11.0}, "LDA against r²SCAN+rVV10": {"on_each_member's_sign": {"agree": 4, "disagree": 0}, "on_each_pair's_order": {"agree": 6, "disagree": 0}, "mean_difference": 0.7, "mean_absolute_difference_as_percent_of_the_mean_size": 5.5, "mean_absolute_difference_in_changes_between_members_as_percent_of_their_mean_size": 9.6}}}, {"quantity": "the wurtzite phase's e33, in C/m²", "methods_and_checks": ["DFT, for one domain at 0 K, from structures that the learned potential PET-MAD proposed. Each functional has its own relaxations. Against measurements, the constants e of stress-free cells in r²SCAN+rVV10 had errors of −13 to +24% (14 values) in AlN and its alloys."], "members": [{"member": "Ti", "r²SCAN+rVV10": 1.91, "r²SCAN": 1.82, "PBEsol": 2.02, "LDA": 2.15}, {"member": "Zr", "r²SCAN+rVV10": 2.37, "r²SCAN": 2.29, "PBEsol": 2.54, "LDA": 2.65}, {"member": "Hf", "r²SCAN+rVV10": 2.4, "r²SCAN": 2.31, "PBEsol": 2.54, "LDA": 2.65}, {"member": "Si", "r²SCAN+rVV10": 1.37, "r²SCAN": 1.31, "PBEsol": 1.45, "LDA": 1.51}], "agreement": {"margin": 0.015, "all methods": {"on_each_member's_sign": {"agree": 4, "disagree": 0}, "on_each_pair's_order": {"agree": 5, "disagree": 0, "too_close_to_tell": 1}}, "r²SCAN against r²SCAN+rVV10": {"on_each_member's_sign": {"agree": 4, "disagree": 0}, "on_each_pair's_order": {"agree": 6, "disagree": 0}, "mean_difference": -0.08, "mean_absolute_difference_as_percent_of_the_mean_size": 4.0, "mean_absolute_difference_in_changes_between_members_as_percent_of_their_mean_size": 2.8}, "PBEsol against r²SCAN+rVV10": {"on_each_member's_sign": {"agree": 4, "disagree": 0}, "on_each_pair's_order": {"agree": 5, "disagree": 0, "too_close_to_tell": 1}, "mean_difference": 0.125, "mean_absolute_difference_as_percent_of_the_mean_size": 6.2, "mean_absolute_difference_in_changes_between_members_as_percent_of_their_mean_size": 8.5}, "LDA against r²SCAN+rVV10": {"on_each_member's_sign": {"agree": 4, "disagree": 0}, "on_each_pair's_order": {"agree": 5, "disagree": 0, "too_close_to_tell": 1}, "mean_difference": 0.227, "mean_absolute_difference_as_percent_of_the_mean_size": 11.3, "mean_absolute_difference_in_changes_between_members_as_percent_of_their_mean_size": 12.1}}}, {"quantity": "the wurtzite phase's d33 with its plane clamped, in pm/V", "methods_and_checks": ["DFT, for one domain at 0 K, from structures that the learned potential PET-MAD proposed. Each functional has its own relaxations. Against measurements, the constants d of stress-free cells in r²SCAN+rVV10 had errors of −22 to +28% (9 values) in AlN and its alloys."], "members": [{"member": "Ti", "r²SCAN+rVV10": 7.09, "r²SCAN": 6.72, "PBEsol": 8.24, "LDA": 8.47}, {"member": "Zr", "r²SCAN+rVV10": 9.74, "r²SCAN": 9.39, "PBEsol": 11.56, "LDA": 11.45}, {"member": "Hf", "r²SCAN+rVV10": 9.95, "r²SCAN": 9.56, "PBEsol": 11.55, "LDA": 11.53}, {"member": "Si", "r²SCAN+rVV10": 3.76, "r²SCAN": 3.62, "PBEsol": 4.29, "LDA": 4.24}], "agreement": {"margin": 0.05, "all methods": {"on_each_member's_sign": {"agree": 4, "disagree": 0}, "on_each_pair's_order": {"agree": 5, "disagree": 0, "too_close_to_tell": 1}}, "r²SCAN against r²SCAN+rVV10": {"on_each_member's_sign": {"agree": 4, "disagree": 0}, "on_each_pair's_order": {"agree": 6, "disagree": 0}, "mean_difference": -0.312, "mean_absolute_difference_as_percent_of_the_mean_size": 4.1, "mean_absolute_difference_in_changes_between_members_as_percent_of_their_mean_size": 3.6}, "PBEsol against r²SCAN+rVV10": {"on_each_member's_sign": {"agree": 4, "disagree": 0}, "on_each_pair's_order": {"agree": 5, "disagree": 0, "too_close_to_tell": 1}, "mean_difference": 1.28, "mean_absolute_difference_as_percent_of_the_mean_size": 16.7, "mean_absolute_difference_in_changes_between_members_as_percent_of_their_mean_size": 20.4}, "LDA against r²SCAN+rVV10": {"on_each_member's_sign": {"agree": 4, "disagree": 0}, "on_each_pair's_order": {"agree": 6, "disagree": 0}, "mean_difference": 1.29, "mean_absolute_difference_as_percent_of_the_mean_size": 16.9, "mean_absolute_difference_in_changes_between_members_as_percent_of_their_mean_size": 18.3}}}, {"quantity": "the wurtzite phase's thickness coupling kt², in %", "methods_and_checks": ["DFT, for one domain at 0 K, from structures that the learned potential PET-MAD proposed. Each functional has its own relaxations. Against measurements, the coupling of stress-free cells in r²SCAN+rVV10 had errors of −4 to +94% (7 values) in AlN and its alloys."], "members": [{"member": "Ti", "r²SCAN+rVV10": 10.6, "r²SCAN": 9.7, "PBEsol": 11.9, "LDA": 13.1}, {"member": "Zr", "r²SCAN+rVV10": 15.4, "r²SCAN": 14.4, "PBEsol": 17.6, "LDA": 18.4}, {"member": "Hf", "r²SCAN+rVV10": 16.7, "r²SCAN": 15.6, "PBEsol": 18.5, "LDA": 19.5}, {"member": "Si", "r²SCAN+rVV10": 5.6, "r²SCAN": 5.1, "PBEsol": 6.2, "LDA": 6.6}], "agreement": {"margin": 0.15, "all methods": {"on_each_member's_sign": {"agree": 4, "disagree": 0}, "on_each_pair's_order": {"agree": 6, "disagree": 0}}, "r²SCAN against r²SCAN+rVV10": {"on_each_member's_sign": {"agree": 4, "disagree": 0}, "on_each_pair's_order": {"agree": 6, "disagree": 0}, "mean_difference": -0.875, "mean_absolute_difference_as_percent_of_the_mean_size": 7.2, "mean_absolute_difference_in_changes_between_members_as_percent_of_their_mean_size": 5.0}, "PBEsol against r²SCAN+rVV10": {"on_each_member's_sign": {"agree": 4, "disagree": 0}, "on_each_pair's_order": {"agree": 6, "disagree": 0}, "mean_difference": 1.48, "mean_absolute_difference_as_percent_of_the_mean_size": 12.2, "mean_absolute_difference_in_changes_between_members_as_percent_of_their_mean_size": 13.9}, "LDA against r²SCAN+rVV10": {"on_each_member's_sign": {"agree": 4, "disagree": 0}, "on_each_pair's_order": {"agree": 6, "disagree": 0}, "mean_difference": 2.32, "mean_absolute_difference_as_percent_of_the_mean_size": 19.3, "mean_absolute_difference_in_changes_between_members_as_percent_of_their_mean_size": 16.5}}}, {"quantity": "the wurtzite phase's C33, in GPa", "methods_and_checks": ["DFT, for one domain at 0 K, from structures that the learned potential PET-MAD proposed. Each functional has its own relaxations. Against measurements, the stiffness of stress-free cells in r²SCAN+rVV10 had errors of −16 to +14% (19 values) in AlN and its alloys."], "members": [{"member": "Ti", "r²SCAN+rVV10": 269.0, "r²SCAN": 270.0, "PBEsol": 245.0, "LDA": 254.0}, {"member": "Zr", "r²SCAN+rVV10": 243.0, "r²SCAN": 244.0, "PBEsol": 220.0, "LDA": 231.0}, {"member": "Hf", "r²SCAN+rVV10": 242.0, "r²SCAN": 242.0, "PBEsol": 220.0, "LDA": 230.0}, {"member": "Si", "r²SCAN+rVV10": 363.0, "r²SCAN": 362.0, "PBEsol": 337.0, "LDA": 356.0}], "agreement": {"margin": 1.5, "all methods": {"on_each_member's_sign": {"agree": 4, "disagree": 0}, "on_each_pair's_order": {"agree": 5, "disagree": 0, "too_close_to_tell": 1}}, "r²SCAN against r²SCAN+rVV10": {"on_each_member's_sign": {"agree": 4, "disagree": 0}, "on_each_pair's_order": {"agree": 5, "disagree": 0, "too_close_to_tell": 1}, "mean_difference": 0.25, "mean_absolute_difference_as_percent_of_the_mean_size": 0.3, "mean_absolute_difference_in_changes_between_members_as_percent_of_their_mean_size": 1.8}, "PBEsol against r²SCAN+rVV10": {"on_each_member's_sign": {"agree": 4, "disagree": 0}, "on_each_pair's_order": {"agree": 5, "disagree": 0, "too_close_to_tell": 1}, "mean_difference": -23.8, "mean_absolute_difference_as_percent_of_the_mean_size": 8.5, "mean_absolute_difference_in_changes_between_members_as_percent_of_their_mean_size": 3.3}, "LDA against r²SCAN+rVV10": {"on_each_member's_sign": {"agree": 4, "disagree": 0}, "on_each_pair's_order": {"agree": 5, "disagree": 0, "too_close_to_tell": 1}, "mean_difference": -11.5, "mean_absolute_difference_as_percent_of_the_mean_size": 4.1, "mean_absolute_difference_in_changes_between_members_as_percent_of_their_mean_size": 6.2}}}]}